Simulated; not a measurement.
{"material": "amorphous La₀.₇Al₀.₃O₁.₅ on monolayer WS₂", "family": "amorphous insulators on monolayer channels", "design": {"channel": "WS2", "host": "La", "guest": "Al", "share": 0.3, "nitrogen": 0}, "what": "one periodic stack of amorphous La₀.₇Al₀.₃O₁.₅ and monolayer WS₂, with two interfaces", "formula": "Al13La31W12H8O70S24", "method": "A stack is periodic, with one perfect trigonal prismatic sheet of 12 formula units between the two faces of a film of the insulator. The film was melted and quenched alone by the learned potential PET-MAD, with every mass set to 25 u, and four hydrogens on each face, which extra anions balance (two H₂O in an oxide). Restraints kept it within 21 Å, the anions apart, and each hydrogen on an anion near its face. That potential, with D3's dispersion, laid the sheet on the film and set the stack's height. Then r²SCAN+rVV10 relaxed its atoms for up to about eight steps at Γ, and r²SCAN at one other k-point lined up the sheet and the film's middle by the potentials at their atoms. The insulator's edges are medians over 6 cells of the glass alone, which PET-MAD quenched and r²SCAN relaxed. They are from PBE0 with 1/ε∞ of exact exchange, in one snapshot of PET-MAD's zero-point and 300 K vibrations. The sheet is cut from the 2H crystal, as r²SCAN+rVV10 relaxes that. Its edges are the free sheet's in HSE06, each moved as spin–orbit coupling moves r²SCAN's. The code is our DFT code, but for the crystal, the spin–orbit shifts and the glass's ε∞, which are VASP's.", "check_against_measurements": {"summary": "This method failed its check, against 20 barriers for holes by photoemission on MoS₂ and WS₂ of one or more layers. A change of insulator was 1.31 eV off (root mean square), where 0.5 was allowed and predicting no change gives 1.28. The values were 1.0 eV off, and the worst, one each of TiO₂ and ZnO, 2.5 eV. Three changes of channel on silica were 0.95 eV off, against 0.57. Six conduction edges by internal photoemission were from 0.4 eV too low to 1.4 eV too high. These figures are from before hydrogen was tethered to the anions in the melt. The channel's gap, which the barrier for electrons subtracts, is unchecked, as are the density, the permittivity and the bonds.", "properties": {}}, "caveats": ["The barriers rest on the dipoles of the film's faces, which the potential and the assumed amount of hydrogen set, and the standard errors leave that out. The potential feels no long-range field, and nothing keeps a film unpolarised. So a stack's barriers are for the film's middle, between faces whose own can differ by 2 eV. An insulator that is grown on a sheet may meet it quite differently, and its screening of the sheet's gap isn't included.", "A stack has a gap if r²SCAN gives it over 0.3 eV at its one k-point. The others are averaged in, and the mean is unsound if they are the majority.", "By our own rule, a cell is partly crystallised if its cations' strongest Bragg peak is over half a perfect crystal's. Glassy ones have 0.15 to 0.4 of it, and some lie between.", "The hybrid's gaps of these glasses can miss those of real films by about 2 eV either way. Silica's is 9.9 eV against a measured 8.9 (Afanas'ev and Stesmans, 2000).", "The quick quench leaves defects in some films, such as molecules of water, or silicon with under four anions."], "this_stack": {"electron_barrier_ev": 3.47, "hole_barrier_ev": -0.053, "r2scan_gap_at_one_k_point_ev": 1.05}, "mean_of_all_stacks": {"electron_barrier_ev": 3.271, "hole_barrier_ev": 0.147, "percent_with_a_gap": 100.0}, "partly_crystallised": false, "strongest_bragg_peak_of_the_cations": 0.238, "closest_pair_across_without_hydrogen": {"atoms": "S–O", "angstrom": 2.78}, "hydrogens_on_no_anion": 0, "oxygens_with_two_or_more_hydrogens": 0, "quench_ps": 15.0, "structure_from_learned_potential": {"lattice_angstrom": [[10.97, 0.0, 0.0], [-5.485, 9.5, 0.0], [0.0, 0.0, 25.86]], "sites_fractional": [["W", 0.1851, 0.6809, 0.0489], ["S", 0.8516, 0.3475, 0.9883], ["S", 0.8526, 0.3482, 0.11], ["W", 0.3506, 0.0136, 0.049], ["S", 0.016, 0.6805, 0.9902], ["S", 0.0182, 0.6816, 0.1093], ["W", 0.1837, 0.1802, 0.0482], ["S", 0.8518, 0.8478, 0.9868], ["S", 0.8496, 0.8471, 0.1083], ["W", 0.3505, 0.5138, 0.0471], ["S", 0.0183, 0.1815, 0.9874], ["S", 0.0176, 0.1802, 0.1086], ["W", 0.5178, 0.8476, 0.0476], ["S", 0.1829, 0.5144, 0.9878], ["S", 0.1861, 0.5143, 0.1088], ["W", 0.5183, 0.3487, 0.0484], ["S", 0.1852, 0.0139, 0.9882], ["S", 0.1845, 0.0149, 0.1091], ["W", 0.6852, 0.6809, 0.0471], ["S", 0.3509, 0.3465, 0.9877], ["S", 0.3511, 0.3485, 0.1084], ["W", 0.8519, 0.0141, 0.0477], ["S", 0.518, 0.6816, 0.9866], ["S", 0.5176, 0.679, 0.1067], ["W", 0.6867, 0.1825, 0.0492], ["S", 0.3505, 0.8478, 0.9878], ["S", 0.3523, 0.8476, 0.1089], ["W", 0.851, 0.5127, 0.0489], ["S", 0.5193, 0.1814, 0.9904], ["S", 0.5179, 0.182, 0.1092], ["W", 0.0173, 0.8485, 0.0488], ["S", 0.685, 0.5132, 0.987], ["S", 0.6857, 0.5156, 0.1075], ["W", 0.0179, 0.3473, 0.0485], ["S", 0.6847, 0.0156, 0.9879], ["S", 0.6856, 0.0144, 0.1079], ["O", 0.352, 0.4665, 0.5727], ["O", 0.9016, 0.6744, 0.4458], ["La", 0.3314, 0.1443, 0.6931], ["O", 0.6546, 0.0092, 0.6569], ["O", 0.3819, 0.9115, 0.4077], ["O", 0.9237, 0.7402, 0.8529], ["La", 0.3056, 0.0904, 0.448], ["O", 0.4157, 0.6976, 0.7222], ["O", 0.4241, 0.6299, 0.3977], ["La", 0.7708, 0.1695, 0.5129], ["O", 0.4996, 0.2018, 0.3763], ["O", 0.8619, 0.2986, 0.8411], ["La", 0.046, 0.9142, 0.7771], ["O", 0.1185, 0.6753, 0.8852], ["O", 0.5884, 0.2127, 0.4884], ["La", 0.8177, 0.6452, 0.6867], ["O", 0.0863, 0.689, 0.3211], ["O", 0.2269, 0.6058, 0.2422], ["O", 0.7449, 0.4127, 0.7399], ["O", 0.7876, 0.3193, 0.5811], ["La", 0.3654, 0.2701, 0.8633], ["La", 0.6371, 0.8859, 0.7404], ["O", 0.6369, 0.7067, 0.5225], ["O", 0.888, 0.7955, 0.5757], ["Al", 0.5765, 0.6727, 0.3614], ["O", 0.0346, 0.6209, 0.5391], ["La", 0.5337, 0.2859, 0.5692], ["O", 0.0616, 0.3645, 0.7396], ["O", 0.8111, 0.581, 0.2736], ["Al", 0.7217, 0.6433, 0.5633], ["Al", 0.3113, 0.7962, 0.4605], ["O", 0.1444, 0.4466, 0.3332], ["Al", 0.2073, 0.3233, 0.3259], ["O", 0.3308, 0.878, 0.6321], ["La", 0.5827, 0.365, 0.3006], ["La", 0.6743, 0.0235, 0.2765], ["O", 0.9196, 0.1046, 0.4203], ["Al", 0.9984, 0.6023, 0.472], ["La", 0.3024, 0.7164, 0.3355], ["Al", 0.5057, 0.0465, 0.3673], ["La", 0.9178, 0.7215, 0.3566], ["O", 0.269, 0.8925, 0.5031], ["O", 0.5786, 0.9897, 0.5545], ["O", 0.0507, 0.9567, 0.6852], ["La", 0.4684, 0.5791, 0.6533], ["O", 0.8962, 0.4127, 0.4669], ["La", 0.7754, 0.2701, 0.6734], ["O", 0.9333, 0.5625, 0.6368], ["O", 0.9067, 0.0667, 0.5448], ["O", 0.1231, 0.0283, 0.5102], ["La", 0.6901, 0.4044, 0.4326], ["O", 0.1881, 0.2604, 0.8184], ["La", 0.3188, 0.86, 0.8395], ["O", 0.5439, 0.9377, 0.8157], ["O", 0.6393, 0.533, 0.6174], ["O", 0.4694, 0.1137, 0.8782], ["O", 0.6854, 0.4647, 0.8374], ["La", 0.0574, 0.3822, 0.4178], ["O", 0.2085, 0.2702, 0.394], ["O", 0.4596, 0.9627, 0.3062], ["Al", 0.052, 0.1032, 0.3792], ["O", 0.7271, 0.2497, 0.2691], ["O", 0.5464, 0.2218, 0.6568], ["O", 0.9925, 0.6947, 0.7492], ["O", 0.2025, 0.6386, 0.793], ["La", 0.9527, 0.4595, 0.285], ["O", 0.4616, 0.2659, 0.7792], ["O", 0.6789, 0.9328, 0.4716], ["O", 0.8302, 0.9101, 0.7953], ["O", 0.4465, 0.5147, 0.8537], ["O", 0.0664, 0.9604, 0.3994], ["O", 0.7466, 0.5139, 0.5321], ["La", 0.6359, 0.1826, 0.8092], ["O", 0.3887, 0.2972, 0.4955], ["La", 0.4385, 0.5832, 0.231], ["O", 0.2952, 0.3567, 0.6969], ["O", 0.6288, 0.5436, 0.3685], ["O", 0.0247, 0.2334, 0.6364], ["La", 0.2086, 0.7193, 0.7074], ["O", 0.0485, 0.1566, 0.3157], ["La", 0.1552, 0.8946, 0.5768], ["O", 0.3974, 0.7258, 0.4965], ["La", 0.9545, 0.1823, 0.8003], ["O", 0.6105, 0.5834, 0.757], ["O", 0.5815, 0.8406, 0.2116], ["O", 0.482, 0.7553, 0.5947], ["Al", 0.5647, 0.8285, 0.5269], ["O", 0.7621, 0.1369, 0.7477], ["O", 0.526, 0.7153, 0.3022], ["Al", 0.7376, 0.977, 0.4078], ["O", 0.2891, 0.1371, 0.6016], ["La", 0.8748, 0.9831, 0.6313], ["La", 0.31, 0.4985, 0.7815], ["O", 0.2783, 0.9381, 0.7569], ["La", 0.6809, 0.6729, 0.8479], ["O", 0.1699, 0.4104, 0.4948], ["O", 0.7136, 0.7836, 0.674], ["O", 0.7368, 0.8314, 0.3792], ["O", 0.1549, 0.6454, 0.4373], ["La", 0.8954, 0.8939, 0.4836], ["Al", 0.8765, 0.5039, 0.5731], ["O", 0.3629, 0.3901, 0.2912], ["Al", 0.615, 0.431, 0.7734], ["O", 0.2054, 0.5319, 0.6526], ["La", 0.2342, 0.5924, 0.5672], ["O", 0.6751, 0.0668, 0.3722], ["Al", 0.138, 0.3605, 0.68], ["O", 0.8349, 0.4503, 0.3595], ["La", 0.4149, 0.5126, 0.4731], ["Al", 0.5069, 0.9215, 0.6162], ["La", 0.9496, 0.5346, 0.8176], ["O", 0.5631, 0.4595, 0.2177], ["La", 0.1666, 0.2346, 0.5549], ["O", 0.1899, 0.0004, 0.8561], ["H", 0.5908, 0.8702, 0.1761], ["H", 0.7854, 0.6074, 0.2417], ["H", 0.2291, 0.6724, 0.2173], ["H", 0.6129, 0.4582, 0.1872], ["H", 0.5078, 0.1214, 0.9125], ["H", 0.1065, 0.6507, 0.9211], ["H", 0.9894, 0.7488, 0.8797], ["H", 0.1434, 0.9736, 0.8892]]}, "structure_after_r2scan": {"lattice_angstrom": [[10.97, 0.0, 0.0], [-5.485, 9.5, 0.0], [0.0, 0.0, 25.86]], "sites_fractional": [["W", 0.2255, 0.7399, 0.0464], ["S", 0.8931, 0.4069, 0.9855], ["S", 0.8942, 0.4076, 0.1073], ["W", 0.3939, 0.0742, 0.0467], ["S", 0.0599, 0.7428, 0.9863], ["S", 0.0598, 0.7401, 0.1077], ["W", 0.2261, 0.2399, 0.0465], ["S", 0.895, 0.9081, 0.9853], ["S", 0.8921, 0.9067, 0.107], ["W", 0.3937, 0.5726, 0.0449], ["S", 0.0596, 0.2398, 0.9854], ["S", 0.0593, 0.24, 0.107], ["W", 0.5599, 0.9062, 0.046], ["S", 0.2264, 0.5735, 0.9858], ["S", 0.2278, 0.5731, 0.1064], ["W", 0.5602, 0.4073, 0.0467], ["S", 0.2273, 0.0736, 0.9859], ["S", 0.2274, 0.0745, 0.1075], ["W", 0.7275, 0.7404, 0.0454], ["S", 0.3931, 0.4046, 0.9852], ["S", 0.3926, 0.4074, 0.1067], ["W", 0.8927, 0.0735, 0.0462], ["S", 0.5608, 0.7406, 0.9844], ["S", 0.56, 0.7373, 0.1053], ["W", 0.7274, 0.2407, 0.0467], ["S", 0.392, 0.9059, 0.9859], ["S", 0.3927, 0.9064, 0.1067], ["W", 0.8945, 0.5744, 0.0462], ["S", 0.5613, 0.242, 0.9867], ["S", 0.5606, 0.2407, 0.1076], ["W", 0.06, 0.9074, 0.0471], ["S", 0.727, 0.5729, 0.985], ["S", 0.7281, 0.5751, 0.1065], ["W", 0.0596, 0.4065, 0.0461], ["S", 0.7262, 0.074, 0.9854], ["S", 0.7258, 0.0727, 0.1072], ["O", 0.3422, 0.4468, 0.5735], ["O", 0.8902, 0.6611, 0.4465], ["La", 0.3235, 0.1217, 0.6932], ["O", 0.6368, 0.9871, 0.6598], ["O", 0.3695, 0.8977, 0.4089], ["O", 0.918, 0.7212, 0.857], ["La", 0.2922, 0.0735, 0.4498], ["O", 0.3985, 0.6757, 0.7226], ["O", 0.4128, 0.622, 0.3953], ["La", 0.7603, 0.1552, 0.5134], ["O", 0.4893, 0.1893, 0.3771], ["O", 0.8483, 0.2722, 0.8462], ["La", 0.0322, 0.8907, 0.7746], ["O", 0.1016, 0.6501, 0.8914], ["O", 0.5761, 0.1941, 0.4903], ["La", 0.8108, 0.6345, 0.6853], ["O", 0.0701, 0.6729, 0.3225], ["O", 0.223, 0.5984, 0.2424], ["O", 0.7367, 0.3839, 0.7424], ["O", 0.7842, 0.3077, 0.5837], ["La", 0.3616, 0.2562, 0.8623], ["La", 0.6203, 0.8639, 0.7409], ["O", 0.6242, 0.6881, 0.5209], ["O", 0.8722, 0.7767, 0.5754], ["Al", 0.5688, 0.664, 0.362], ["O", 0.0253, 0.6048, 0.5383], ["La", 0.5231, 0.2703, 0.5703], ["O", 0.0471, 0.3464, 0.743], ["O", 0.7996, 0.5724, 0.2719], ["Al", 0.7076, 0.6242, 0.5623], ["Al", 0.2985, 0.7811, 0.4614], ["O", 0.1287, 0.4336, 0.3336], ["Al", 0.1947, 0.3134, 0.3259], ["O", 0.3139, 0.8494, 0.6315], ["La", 0.5779, 0.3546, 0.3026], ["La", 0.6556, 0.0101, 0.2762], ["O", 0.908, 0.0928, 0.4198], ["Al", 0.9863, 0.5873, 0.4717], ["La", 0.2876, 0.7041, 0.3376], ["Al", 0.492, 0.0323, 0.3683], ["La", 0.9007, 0.7074, 0.3581], ["O", 0.2557, 0.8753, 0.5045], ["O", 0.5712, 0.9721, 0.5565], ["O", 0.0211, 0.911, 0.6826], ["La", 0.4537, 0.5548, 0.6539], ["O", 0.8812, 0.3982, 0.4655], ["La", 0.7654, 0.2449, 0.675], ["O", 0.9388, 0.5642, 0.636], ["O", 0.8952, 0.0529, 0.5456], ["O", 0.1124, 0.0143, 0.5119], ["La", 0.6706, 0.3889, 0.4358], ["O", 0.1784, 0.2513, 0.824], ["La", 0.2998, 0.8407, 0.8371], ["O", 0.5249, 0.9122, 0.8193], ["O", 0.6293, 0.5149, 0.6173], ["O", 0.4538, 0.0904, 0.8842], ["O", 0.67, 0.437, 0.838], ["La", 0.0455, 0.3667, 0.4194], ["O", 0.1975, 0.2609, 0.3938], ["O", 0.4426, 0.9503, 0.307], ["Al", 0.0418, 0.0916, 0.3788], ["O", 0.7132, 0.24, 0.2673], ["O", 0.5362, 0.2011, 0.6579], ["O", 0.9756, 0.6702, 0.7518], ["O", 0.1868, 0.617, 0.7951], ["La", 0.9402, 0.4482, 0.2871], ["O", 0.4495, 0.243, 0.7794], ["O", 0.668, 0.9188, 0.472], ["O", 0.8177, 0.8871, 0.7957], ["O", 0.4398, 0.5016, 0.8566], ["O", 0.0552, 0.9485, 0.3997], ["O", 0.7376, 0.4962, 0.5327], ["La", 0.625, 0.16, 0.8122], ["O", 0.3886, 0.2892, 0.4936], ["La", 0.4334, 0.5736, 0.2341], ["O", 0.2784, 0.3326, 0.7003], ["O", 0.613, 0.5303, 0.3703], ["O", 0.0018, 0.2031, 0.6433], ["La", 0.1872, 0.6898, 0.7054], ["O", 0.0403, 0.1451, 0.315], ["La", 0.1372, 0.8716, 0.5783], ["O", 0.3864, 0.711, 0.4966], ["La", 0.9435, 0.1598, 0.8034], ["O", 0.6012, 0.5584, 0.7568], ["O", 0.5488, 0.8409, 0.2077], ["O", 0.473, 0.7356, 0.5949], ["Al", 0.5542, 0.8117, 0.5266], ["O", 0.7496, 0.113, 0.7516], ["O", 0.5354, 0.7147, 0.3008], ["Al", 0.7264, 0.9631, 0.4082], ["O", 0.2763, 0.1181, 0.6035], ["La", 0.854, 0.9588, 0.6303], ["La", 0.2973, 0.4814, 0.7832], ["O", 0.2633, 0.915, 0.7546], ["La", 0.6751, 0.6541, 0.8433], ["O", 0.1568, 0.394, 0.4967], ["O", 0.694, 0.7608, 0.6751], ["O", 0.7301, 0.8176, 0.3818], ["O", 0.1435, 0.631, 0.4369], ["La", 0.8852, 0.8812, 0.4832], ["Al", 0.8703, 0.4918, 0.5743], ["O", 0.3496, 0.3855, 0.2901], ["Al", 0.6061, 0.406, 0.7728], ["O", 0.187, 0.5024, 0.6527], ["La", 0.225, 0.5771, 0.5677], ["O", 0.6593, 0.0469, 0.3716], ["Al", 0.1219, 0.336, 0.6833], ["O", 0.8077, 0.4348, 0.3573], ["La", 0.4001, 0.496, 0.4713], ["Al", 0.4931, 0.8994, 0.6169], ["La", 0.9376, 0.5096, 0.8182], ["O", 0.5519, 0.4446, 0.214], ["La", 0.1537, 0.2173, 0.5578], ["O", 0.1782, 0.987, 0.8545], ["H", 0.5194, 0.8732, 0.178], ["H", 0.7776, 0.6029, 0.2401], ["H", 0.2311, 0.6763, 0.2224], ["H", 0.6154, 0.4372, 0.1903], ["H", 0.5142, 0.0902, 0.9112], ["H", 0.1315, 0.594, 0.9103], ["H", 0.9761, 0.7175, 0.8845], ["H", 0.1096, 0.943, 0.8818]]}, "definitions": "The barrier for holes is the channel's valence edge less the insulator's, and that for electrons is the insulator's conduction edge less the channel's. By our own rule, the glass's valence edge passes over one filled level for every 20 anions, which in oxides usually puts it 0.2 to 0.7 eV under the highest, and with nitrogen can put it further. Its conduction edge passes over up to as many empty levels that are spread over fewer than ten atoms.", "run_times": ["r²SCAN and HSE06 on the channel in our DFT code, 2 runs (3 to 12 atoms): 22 to 28 s each on 16 vCPUs (AMD EPYC, Intel Xeon).", "melt, quench and vibrations of the glass with PET-MAD, 6 runs (100 atoms): 1,392 to 1,941 s each on 4 vCPUs (AMD EPYC).", "r²SCAN relaxation of the glass in our DFT code, 6 runs (100 atoms): 110 to 1,092 s each on 16 vCPUs (AMD EPYC, Intel Xeon).", "levels of the glass in our DFT code, once with HSE06 and twice with dielectric-dependent PBE0, 6 runs (100 atoms): 223 to 820 s each on 16 vCPUs (AMD EPYC, Intel Xeon).", "melt and quench of the film with PET-MAD, 16 runs (122 atoms): 1,803 to 2,709 s each on 4 vCPUs (AMD EPYC).", "relaxation of the sheet on the film with PET-MAD and D3, 16 runs (158 atoms): 371 to 807 s each on 4 vCPUs (AMD EPYC).", "r²SCAN+rVV10 relaxation of the stack in our DFT code, 16 runs (158 atoms): 86 to 162 s each on 16 vCPUs (AMD EPYC)."]}